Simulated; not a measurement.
{"formula": "Cs2MoO2S2", "space_group": "P2_1/c", "property": "infrared spectrum", "method": {"name": "r²SCAN+rVV10, from the harmonic vibrations at Γ and the Born charges, with the response to a field in r²SCAN", "program": "dft", "known_error": "In our tests of r²SCAN on 200 measured infrared and Raman lines of 41 crystals, half of the frequencies were within 1.6% and nine in ten within 7%, soft ones worst, but no intensity was compared with a measurement."}, "notes": ["By symmetry, the optical modes are 21Ag + 21Bg, seen in Raman spectra alone; and 20Au + 19Bu, seen in infrared spectra alone.", "Only a few kinds of bond are examined in naming a mode's motion, so it may also stretch others.", "The lines are at their harmonic, transverse frequencies. Stability away from Γ wasn't calculated. Intensities are areas, averaged over directions and for a mole of the formula as it's written. A relative one has the largest as 100, and is null where symmetry forbids the line. Brackets give the direction of the field that is absorbed. Only the main shares of the kinetic energy are given.", "The remaining notes are on the crystal's structure and ground state.", "The gap in r²SCAN+rVV10 is typically 20 to 30% too narrow, by our tests."], "values": {"infrared_active_lines": 39, "strongest_line_cm-1": 863, "its_intensity_km_per_mol": 578, "total_intensity_km_per_mol": 2003, "highest_polar_longitudinal_frequency_cm-1": 909, "lines": [{"frequency_cm-1": 24, "symmetry": "Au (∥ b)", "relative_intensity": 0, "raman_active": false, "kinetic_energy": "Cs 57%, Mo 21%"}, {"frequency_cm-1": 31, "symmetry": "Ag", "relative_intensity": null, "raman_active": true, "kinetic_energy": "Cs 56%, Mo 23%"}, {"frequency_cm-1": 33, "symmetry": "Bg", "relative_intensity": null, "raman_active": true, "kinetic_energy": "Cs 62%, Mo 19%"}, {"frequency_cm-1": 34, "symmetry": "Bu (⊥ b)", "relative_intensity": 0, "raman_active": false, "kinetic_energy": "Cs 60%, Mo 20%"}, {"frequency_cm-1": 40, "symmetry": "Ag", "relative_intensity": null, "raman_active": true, "kinetic_energy": "Cs 80%"}, {"frequency_cm-1": 40, "symmetry": "Bg", "relative_intensity": null, "raman_active": true, "kinetic_energy": "Cs 83%"}, {"frequency_cm-1": 42, "symmetry": "Ag", "relative_intensity": null, "raman_active": true, "kinetic_energy": "Cs 61%, S 20%"}, {"frequency_cm-1": 49, "symmetry": "Au (∥ b)", "relative_intensity": 0, "raman_active": false, "kinetic_energy": "Cs 85%"}, {"frequency_cm-1": 49, "symmetry": "Bg", "relative_intensity": null, "raman_active": true, "kinetic_energy": "Cs 65%, S 19%"}, {"frequency_cm-1": 50, "symmetry": "Ag", "relative_intensity": null, "raman_active": true, "kinetic_energy": "Cs 86%"}, {"frequency_cm-1": 52, "symmetry": "Bg", "relative_intensity": null, "raman_active": true, "kinetic_energy": "Cs 80%"}, {"frequency_cm-1": 54, "symmetry": "Bu (⊥ b)", "relative_intensity": 0, "raman_active": false, "kinetic_energy": "Cs 75%"}, {"frequency_cm-1": 54, "symmetry": "Au (∥ b)", "relative_intensity": 0, "raman_active": false, "kinetic_energy": "Cs 88%"}, {"frequency_cm-1": 54, "symmetry": "Ag", "relative_intensity": null, "raman_active": true, "kinetic_energy": "Cs 75%"}, {"frequency_cm-1": 55, "symmetry": "Bg", "relative_intensity": null, "raman_active": true, "kinetic_energy": "Cs 58%, Mo 21%, S 16%"}, {"frequency_cm-1": 57, "symmetry": "Au (∥ b)", "relative_intensity": 0, "raman_active": false, "kinetic_energy": "Cs 87%"}, {"frequency_cm-1": 57, "symmetry": "Bu (⊥ b)", "relative_intensity": 0, "raman_active": false, "kinetic_energy": "Cs 94%"}, {"frequency_cm-1": 61, "symmetry": "Ag", "relative_intensity": null, "raman_active": true, "kinetic_energy": "Cs 94%"}, {"frequency_cm-1": 68, "symmetry": "Bg", "relative_intensity": null, "raman_active": true, "kinetic_energy": "Cs 93%"}, {"frequency_cm-1": 70, "symmetry": "Au (∥ b)", "relative_intensity": 0, "raman_active": false, "kinetic_energy": "Cs 97%"}, {"frequency_cm-1": 71, "symmetry": "Bu (⊥ b)", "relative_intensity": 2, "raman_active": false, "kinetic_energy": "Cs 63%"}, {"frequency_cm-1": 71, "symmetry": "Bg", "relative_intensity": null, "raman_active": true, "kinetic_energy": "Cs 30%, Mo 25%, S 24%"}, {"frequency_cm-1": 72, "symmetry": "Au (∥ b)", "relative_intensity": 0, "raman_active": false, "kinetic_energy": "O 43%, Mo 36%, Cs 16%", "motion": "shifts MoO₂ groups"}, {"frequency_cm-1": 73, "symmetry": "Bu (⊥ b)", "relative_intensity": 6, "raman_active": false, "kinetic_energy": "Cs 45%, O 29%, Mo 18%"}, {"frequency_cm-1": 74, "symmetry": "Ag", "relative_intensity": null, "raman_active": true, "kinetic_energy": "Cs 34%, Mo 30%, S 18%"}, {"frequency_cm-1": 78, "symmetry": "Au (∥ b)", "relative_intensity": 0, "raman_active": false, "kinetic_energy": "Cs 32%, Mo 27%, O 23%"}, {"frequency_cm-1": 78, "symmetry": "Bu (⊥ b)", "relative_intensity": 1, "raman_active": false, "kinetic_energy": "Cs 39%, S 28%, Mo 17%"}, {"frequency_cm-1": 81, "symmetry": "Ag", "relative_intensity": null, "raman_active": true, "kinetic_energy": "S 44%, Cs 28%, Mo 16%"}, {"frequency_cm-1": 81, "symmetry": "Bg", "relative_intensity": null, "raman_active": true, "kinetic_energy": "Cs 42%, S 29%, Mo 15%"}, {"frequency_cm-1": 82, "symmetry": "Au (∥ b)", "relative_intensity": 4, "raman_active": false, "kinetic_energy": "S 54%, Cs 26%"}, {"frequency_cm-1": 83, "symmetry": "Bu (⊥ b)", "relative_intensity": 4, "raman_active": false, "kinetic_energy": "Cs 48%, S 30%"}, {"frequency_cm-1": 86, "symmetry": "Ag", "relative_intensity": null, "raman_active": true, "kinetic_energy": "O 31%, Cs 30%, Mo 25%"}, {"frequency_cm-1": 86, "symmetry": "Bg", "relative_intensity": null, "raman_active": true, "kinetic_energy": "Cs 42%, Mo 27%, S 20%"}, {"frequency_cm-1": 90, "symmetry": "Bu (⊥ b)", "relative_intensity": 2, "raman_active": false, "kinetic_energy": "S 36%, O 28%, Mo 21%"}, {"frequency_cm-1": 92, "symmetry": "Au (∥ b)", "relative_intensity": 4, "raman_active": false, "kinetic_energy": "S 39%, Mo 26%, O 18%"}, {"frequency_cm-1": 93, "symmetry": "Ag", "relative_intensity": null, "raman_active": true, "kinetic_energy": "S 33%, O 29%, Cs 20%"}, {"frequency_cm-1": 93, "symmetry": "Bg", "relative_intensity": null, "raman_active": true, "kinetic_energy": "O 48%, S 24%, Mo 24%"}, {"frequency_cm-1": 106, "symmetry": "Ag", "relative_intensity": null, "raman_active": true, "kinetic_energy": "S 74%"}, {"frequency_cm-1": 111, "symmetry": "Au (∥ b)", "relative_intensity": 2, "raman_active": false, "kinetic_energy": "S 72%"}, {"frequency_cm-1": 114, "symmetry": "Bu (⊥ b)", "relative_intensity": 2, "raman_active": false, "kinetic_energy": "S 70%, Cs 19%"}, {"frequency_cm-1": 116, "symmetry": "Bg", "relative_intensity": null, "raman_active": true, "kinetic_energy": "S 72%, Cs 20%"}, {"frequency_cm-1": 121, "symmetry": "Bu (⊥ b)", "relative_intensity": 5, "raman_active": false, "kinetic_energy": "S 55%, Cs 23%"}, {"frequency_cm-1": 124, "symmetry": "Au (∥ b)", "relative_intensity": 0, "raman_active": false, "kinetic_energy": "S 59%, Cs 22%"}, {"frequency_cm-1": 130, "symmetry": "Bg", "relative_intensity": null, "raman_active": true, "kinetic_energy": "S 57%, O 21%, Cs 19%"}, {"frequency_cm-1": 130, "symmetry": "Ag", "relative_intensity": null, "raman_active": true, "kinetic_energy": "S 55%, Cs 22%, O 20%"}, {"frequency_cm-1": 189, "symmetry": "Au (∥ b)", "relative_intensity": 0, "raman_active": false, "kinetic_energy": "S 85%"}, {"frequency_cm-1": 190, "symmetry": "Ag", "relative_intensity": null, "raman_active": true, "kinetic_energy": "S 86%"}, {"frequency_cm-1": 191, "symmetry": "Bu (⊥ b)", "relative_intensity": 0, "raman_active": false, "kinetic_energy": "S 85%"}, {"frequency_cm-1": 192, "symmetry": "Bg", "relative_intensity": null, "raman_active": true, "kinetic_energy": "S 86%"}, {"frequency_cm-1": 236, "symmetry": "Ag", "relative_intensity": null, "raman_active": true, "kinetic_energy": "O 52%, S 26%, Mo 21%", "motion": "turns MoO₂ groups"}, {"frequency_cm-1": 239, "symmetry": "Au (∥ b)", "relative_intensity": 0, "raman_active": false, "kinetic_energy": "O 45%, S 28%, Mo 27%", "motion": "turns MoO₂ groups"}, {"frequency_cm-1": 239, "symmetry": "Bg", "relative_intensity": null, "raman_active": true, "kinetic_energy": "O 50%, S 27%, Mo 22%", "motion": "turns MoO₂ groups"}, {"frequency_cm-1": 240, "symmetry": "Bu (⊥ b)", "relative_intensity": 0, "raman_active": false, "kinetic_energy": "O 46%, S 28%, Mo 26%", "motion": "turns MoO₂ groups"}, {"frequency_cm-1": 247, "symmetry": "Ag", "relative_intensity": null, "raman_active": true, "kinetic_energy": "O 69%, S 27%", "motion": "turns MoO₂ groups"}, {"frequency_cm-1": 248, "symmetry": "Bg", "relative_intensity": null, "raman_active": true, "kinetic_energy": "O 72%, S 26%", "motion": "turns MoO₂ groups"}, {"frequency_cm-1": 249, "symmetry": "Au (∥ b)", "relative_intensity": 0, "raman_active": false, "kinetic_energy": "O 78%, S 22%", "motion": "turns MoO₂ groups"}, {"frequency_cm-1": 253, "symmetry": "Bu (⊥ b)", "relative_intensity": 0, "raman_active": false, "kinetic_energy": "O 77%, S 22%", "motion": "turns MoO₂ groups"}, {"frequency_cm-1": 272, "symmetry": "Au (∥ b)", "relative_intensity": 0, "raman_active": false, "kinetic_energy": "O 65%, S 27%", "motion": "turns MoO₂ groups"}, {"frequency_cm-1": 275, "symmetry": "Ag", "relative_intensity": null, "raman_active": true, "kinetic_energy": "O 66%, S 26%", "motion": "turns MoO₂ groups"}, {"frequency_cm-1": 279, "symmetry": "Bu (⊥ b)", "relative_intensity": 2, "raman_active": false, "kinetic_energy": "O 65%, S 24%", "motion": "turns MoO₂ groups"}, {"frequency_cm-1": 281, "symmetry": "Bg", "relative_intensity": null, "raman_active": true, "kinetic_energy": "O 66%, S 24%", "motion": "turns MoO₂ groups"}, {"frequency_cm-1": 304, "symmetry": "Bu (⊥ b)", "relative_intensity": 0, "raman_active": false, "kinetic_energy": "O 87%", "motion": "bends MoO₂ groups"}, {"frequency_cm-1": 305, "symmetry": "Au (∥ b)", "relative_intensity": 0, "raman_active": false, "kinetic_energy": "O 87%", "motion": "bends MoO₂ groups"}, {"frequency_cm-1": 311, "symmetry": "Bg", "relative_intensity": null, "raman_active": true, "kinetic_energy": "O 87%", "motion": "bends MoO₂ groups"}, {"frequency_cm-1": 314, "symmetry": "Ag", "relative_intensity": null, "raman_active": true, "kinetic_energy": "O 87%", "motion": "bends MoO₂ groups"}, {"frequency_cm-1": 469, "symmetry": "Au (∥ b)", "relative_intensity": 15, "raman_active": false, "kinetic_energy": "S 75%, Mo 22%", "motion": "stretches Mo–S"}, {"frequency_cm-1": 471, "symmetry": "Bu (⊥ b)", "relative_intensity": 31, "raman_active": false, "kinetic_energy": "S 71%, Mo 27%", "motion": "stretches Mo–S"}, {"frequency_cm-1": 472, "symmetry": "Ag", "relative_intensity": null, "raman_active": true, "kinetic_energy": "S 75%, Mo 22%", "motion": "stretches Mo–S"}, {"frequency_cm-1": 474, "symmetry": "Ag", "relative_intensity": null, "raman_active": true, "kinetic_energy": "S 58%, Mo 38%", "motion": "stretches Mo–S"}, {"frequency_cm-1": 474, "symmetry": "Bg", "relative_intensity": null, "raman_active": true, "kinetic_energy": "S 72%, Mo 26%", "motion": "stretches Mo–S"}, {"frequency_cm-1": 476, "symmetry": "Bu (⊥ b)", "relative_intensity": 42, "raman_active": false, "kinetic_energy": "S 65%, Mo 32%", "motion": "stretches Mo–S"}, {"frequency_cm-1": 482, "symmetry": "Bg", "relative_intensity": null, "raman_active": true, "kinetic_energy": "S 63%, Mo 33%", "motion": "stretches Mo–S"}, {"frequency_cm-1": 496, "symmetry": "Au (∥ b)", "relative_intensity": 0, "raman_active": false, "kinetic_energy": "S 60%, Mo 36%", "motion": "stretches Mo–S"}, {"frequency_cm-1": 863, "symmetry": "Bu (⊥ b)", "relative_intensity": 100, "raman_active": false, "kinetic_energy": "O 80%, Mo 20%", "motion": "stretches Mo–O antisymmetrically"}, {"frequency_cm-1": 863, "symmetry": "Bg", "relative_intensity": null, "raman_active": true, "kinetic_energy": "O 80%, Mo 20%", "motion": "stretches Mo–O antisymmetrically"}, {"frequency_cm-1": 865, "symmetry": "Ag", "relative_intensity": null, "raman_active": true, "kinetic_energy": "O 80%, Mo 20%", "motion": "stretches Mo–O antisymmetrically"}, {"frequency_cm-1": 868, "symmetry": "Au (∥ b)", "relative_intensity": 52, "raman_active": false, "kinetic_energy": "O 80%, Mo 20%", "motion": "stretches Mo–O antisymmetrically"}, {"frequency_cm-1": 886, "symmetry": "Au (∥ b)", "relative_intensity": 56, "raman_active": false, "kinetic_energy": "O 90%", "motion": "stretches Mo–O symmetrically"}, {"frequency_cm-1": 890, "symmetry": "Bu (⊥ b)", "relative_intensity": 10, "raman_active": false, "kinetic_energy": "O 90%", "motion": "stretches Mo–O symmetrically"}, {"frequency_cm-1": 893, "symmetry": "Ag", "relative_intensity": null, "raman_active": true, "kinetic_energy": "O 90%", "motion": "stretches Mo–O symmetrically"}, {"frequency_cm-1": 901, "symmetry": "Bg", "relative_intensity": null, "raman_active": true, "kinetic_energy": "O 89%", "motion": "stretches Mo–O symmetrically"}]}, "structure": {"cell": {"a": 7.014, "b": 8.845, "c": 14.189, "beta": 116.24}, "sites": [["Cs", "4e", 0.1563, 0.1953, 0.4495], ["Cs", "4e", 0.3418, 0.52, 0.6968], ["Mo", "4e", 0.2222, 0.7189, 0.4131], ["O", "4e", 0.151, 0.5411, 0.4396], ["O", "4e", 0.408, 0.7088, 0.3626], ["S", "4e", 0.0667, 0.1578, 0.6972], ["S", "4e", 0.366, 0.6544, 0.0638]], "relaxed_in": "r²SCAN+rVV10", "starting_structure": "a calculated one from the Materials Cloud three-dimensional crystals database, as copied in the data set Massive Atomic Diversity"}, "ground_state": {"method": "r²SCAN+rVV10", "program": "dft", "energy_above_hull_meV_per_atom": 7, "magnetic_order": "none"}, "notes_on_the_results": {"notes": ["The Born charges, as means over directions and each element's atoms, are 1.37 for Cs, 2.81 for Mo, −1.44 for O and −1.33 for S. A line's dipole needn't follow from the mean Born charges, since their principal values run from 1.03 to 1.56 for Cs, from −3.13 to −0.52 for O and from −2.49 to −0.75 for S.", "The remaining notes are on the crystal's structure and ground state.", "The crystal lies 7 meV per atom above another structure of this formula, one from the Materials Project in space group C2/c."]}, "run_times": {"this_property": ["r²SCAN+rVV10 finite-difference Γ-point phonons with their ground state (28 atoms, 24 k-points): 5.6 min on 16 vCPUs (AMD EPYC).", "r²SCAN DFPT permittivity and Born charges with their ground state (28 atoms, 24 k-points, further k-points of its own for the field's response): 21 s on 16 vCPUs (AMD EPYC).", "Together these used 95 vCPU-minutes."]}}